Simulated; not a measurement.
{"formula": "Mg5Pd2Zn5", "space_group": "Immm", "property": "Bader charges", "method": {"name": "r²SCAN, with Bader's analysis of the density", "program": "our DFT code", "known_error": "In our tests on over 100 crystals, our DFT code's and VASP's mean charges of an element differed by 0.01 e in the median, and by about 0.3 e at most, in perchlorates, where our DFT code's match a calculation with all the electrons."}, "notes": ["Sites are numbered by element in the order of the structure's list, and are given only where an element's atoms differ by 0.05 e or more.", "A Bader charge is not an oxidation state: in a salt it's usually smaller, and in an alloy it also counts how the atoms share the space.", "Our own script averages the atoms' charges, and gives any maximum of the density on a bond between two like atoms of a non-metal or metalloid to those atoms.", "Electrons between the atoms, as in an electride, count as an atom's unless the density has a maximum there."], "caution": "The crystal's structure or ground state is in some doubt; see the notes after the results.", "structure": {"cell": {"a": 4.343, "b": 8.643, "c": 11.039}, "sites": [["Mg", "2a", 0, 0, 0], ["Mg", "8l", 0, 0.3058, 0.1499], ["Pd", "4j", 0.5, 0, 0.154], ["Zn", "2c", 0.5, 0.5, 0], ["Zn", "4h", 0, 0.28, 0.5], ["Zn", "4i", 0, 0, 0.2705]], "relaxed_in": "r²SCAN", "starting_structure": "a calculated one from the Alexandria database"}, "values": {"mean_charges_e": {"Mg": 1.53, "Pd": -1.76, "Zn": -0.82}, "charges_of_unlike_sites_e": {"Mg1": 1.57, "Mg2": 1.51, "Zn1": -0.58, "Zn2": -1.07, "Zn3": -0.69}, "mean_basin_volumes_Å3": {"Mg": 6.9, "Pd": 28.3, "Zn": 23.2}}, "ground_state": {"method": "r²SCAN", "program": "our DFT code", "energy_above_hull_meV_per_atom": 83, "magnetic_order": "none"}, "notes_on_the_results": {"notes": ["The remaining notes are on the crystal's structure and ground state.", "The crystal's relaxation moved far from the starting structure.", "The crystal's relaxation began in space group C2/m with 12 atoms in the primitive cell, and ended within 0.03 Å of the higher symmetry of space group Immm."]}, "run_times": {"this_property": ["Our DFT code, r²SCAN single point with Bader charges (12 atoms, 480 k-points): 13 s on 16 vCPUs (AMD EPYC)."]}}